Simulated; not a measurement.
{"formula": "ZrPdSi", "space_group": "P2_1/m", "property": "plasma frequency and Fermi velocity", "method": {"name": "r²SCAN", "program": "The DFT code and BoltzTraP2 26.3.1", "known_error": "In our tests on 28 metals, its plasma frequencies missed the measured ones by 13% in the median and were mostly too high, most of all in the magnets Fe and FeSn, at 1.7 and 2.6 times the measured."}, "notes": ["BoltzTraP2 interpolated the bands from 1368 irreducible k-points. The sums over the Fermi surface are at 300 K, without spin–orbit coupling. The plasma frequency is Drude's, unscreened. All electrons are taken to have one mean free path λ, which isn't calculated. Correlations that make electrons heavier are left out."], "caution": "The crystal's structure or ground state is in some doubt; see the notes after the results.", "values": {"plasma_frequency_eV": 1.85, "rms_fermi_velocity_1e5_m_per_s": 2.66, "resistivity_times_mean_free_path_1e-16_ohm_m2": 41.7, "lowest_plasma_frequency_eV": 1.33, "highest_plasma_frequency_eV": 2.47, "resistivity_times_mean_free_path_along_best_axis_1e-16_ohm_m2": 26.1, "resistivity_times_mean_free_path_along_worst_axis_1e-16_ohm_m2": 66.6}, "structure": {"cell": {"a": 6.625, "b": 3.93, "c": 11.355, "beta": 90.09}, "sites": [["Zr", "2e", 0.022, 0.25, 0.2078], ["Zr", "2e", 0.5269, 0.25, 0.1214], ["Zr", "2e", 0.6554, 0.25, 0.4217], ["Pd", "2e", 0.0074, 0.25, 0.5905], ["Pd", "2e", 0.1451, 0.25, 0.959], ["Pd", "2e", 0.6352, 0.25, 0.7051], ["Si", "2e", 0.2396, 0.25, 0.414], ["Si", "2e", 0.2693, 0.25, 0.7495], ["Si", "2e", 0.7598, 0.25, 0.9169]], "relaxed_in": "r²SCAN", "starting_structure": "a calculated one from the Alexandria database"}, "ground_state": {"method": "r²SCAN", "program": "dft", "energy_above_hull_meV_per_atom": 9, "magnetic_order": "none"}, "notes_on_the_results": {"notes": ["The plasma frequency is 2.47 eV along b, 1.54 at 3° from [101] and 1.33 at 28° from a, with a root mean square of 1.85. On their own k-mesh, these sums have 0.30 states per eV and atom at the Fermi level.", "The resistivity times λ is 26.1 × 10⁻¹⁶ Ω m² along b, 54.0 at 9° from [101] and 66.6 at 21° from a, with a harmonic mean of 41.7.", "The remaining notes are on the crystal's structure and ground state.", "The crystal lies 9 meV per atom above another structure of this formula, one from the Materials Project in space group Pnma."]}, "run_times": {"this_property": ["r²SCAN single point with band energies, 8 runs (18 atoms, 150 k-points): from 10 s (bands at 72 k-points) to 52 s (bands at 684 k-points) on 16 vCPUs, summing to 4.2 min.", "BoltzTraP2, band interpolation and Boltzmann transport, 4 runs (18 atoms): from 3 s (6 bands, 72 irreducible k-points) to 8 s (7 bands, 1,368 irreducible k-points) on 4 vCPUs (AMD EPYC), summing to 18 s.", "Together these used 69 vCPU-minutes."]}}